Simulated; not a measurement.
{"formula": "TlHgCl3", "space_group": "Pnma", "property": "formation and cohesive energy", "units": {"formation energy": "eV per atom", "cohesive energy": "eV per atom"}, "notes": ["These energies are for 0 K, without zero-point motion, and without spin–orbit coupling unless their method names it.", "The starting structure is a calculated one from the Materials Project, with 20 atoms in the primitive cell.", "A method without structure_from relaxed the crystal itself. Its time sums all of its runs on this crystal, with any search of magnetic orders. A method with structure_from starts from that ground state, whose runs its time leaves out, and so does one with relaxed_again_from, which then relaxes the crystal by its own method. Runs on elements and free atoms, which many crystals share, are mostly left out too. Machines differ, so like runs' times can differ severalfold. K-points are counted before symmetry."], "caution": "Some of these results are doubtful; see the notes after them.", "calculated": {"the local density approximation": [{"method": "LDA", "program": "our DFT code", "notes": ["Its PAW files were made for PBE, and in tests two programs' LDA formation energies typically differed by 0.01 eV per atom, and by 0.02 in oxides."], "values": {"formation energy": -0.916}, "vCPU_hours": 0.17, "longest_run": "Our DFT code, LDA relaxation (20 atoms, 16 k-points, 9 steps): 17 s on 4 vCPUs (AMD EPYC)"}], "GGAs": [{"method": "BLYP", "program": "our DFT code", "caution": "Some of these results are doubtful; see the notes after them.", "values": {"formation energy": -0.796}, "vCPU_hours": 0.23, "longest_run": "Our DFT code, BLYP relaxation (20 atoms, 16 k-points, 12 steps): 35 s on 4 vCPUs (AMD EPYC)"}, {"method": "PBE", "program": "VASP 6.6.1", "caution": "Some of these results are doubtful; see the notes after them.", "values": {"formation energy": -0.824}, "notes_on_the_results": {"notes": ["Its formation energy is from hcp Tl (space group P6_3/mmc), simple cubic Hg (space group Pm-3m, not its usual form) and Cl₂ molecules."]}}, {"method": "PBE", "program": "our DFT code", "caution": "Some of these results are doubtful; see the notes after them.", "values": {"formation energy": -0.83}, "vCPU_hours": 0.17, "longest_run": "Our DFT code, PBE relaxation (20 atoms, 16 k-points, 11 steps): 26 s on 4 vCPUs (AMD EPYC)"}, {"method": "PBEsol", "program": "our DFT code", "values": {"formation energy": -0.816}, "vCPU_hours": 0.21, "longest_run": "Our DFT code, PBEsol relaxation (20 atoms, 16 k-points, 9 steps): 20 s on 4 vCPUs (AMD EPYC)"}, {"method": "PBEsol", "program": "VASP 6.6.1", "values": {"formation energy": -0.808}}, {"method": "revPBE", "program": "our DFT code", "caution": "Some of these results are doubtful; see the notes after them.", "values": {"formation energy": -0.777}, "vCPU_hours": 0.26, "longest_run": "Our DFT code, revPBE relaxation (20 atoms, 16 k-points, 13 steps): 44 s on 4 vCPUs (AMD EPYC)"}, {"method": "RPBE", "program": "our DFT code", "caution": "Some of these results are doubtful; see the notes after them.", "values": {"formation energy": -0.794}, "vCPU_hours": 0.19, "longest_run": "Our DFT code, RPBE relaxation (20 atoms, 16 k-points, 12 steps): 41 s on 4 vCPUs (AMD EPYC)"}], "GGAs with dispersion forces": [{"method": "BEEF-vdW", "program": "VASP 6.6.1", "values": {"formation energy": -0.906}, "notes_on_the_results": {"notes": ["Its formation energy is from hcp Tl (space group P6_3/mmc), fcc Hg (space group Fm-3m, not its usual form; BEEF-vdW hardly binds mercury, so this is a much expanded insulator, and not the metal) and Cl₂ molecules."]}}, {"method": "optB86b-vdW", "program": "VASP 6.6.1", "values": {"formation energy": -0.937}}, {"method": "optB88-vdW", "program": "VASP 6.6.1", "values": {"formation energy": -0.963}}, {"method": "PBE+D3", "program": "our DFT code", "caution": "Some of these results are doubtful; see the notes after them.", "values": {"formation energy": -0.914}, "vCPU_hours": 0.16, "longest_run": "Our DFT code, PBE+D3 relaxation (20 atoms, 16 k-points, 9 steps): 22 s on 4 vCPUs (AMD EPYC)"}, {"method": "rev-vdW-DF2", "program": "VASP 6.6.1", "values": {"formation energy": -0.912}}, {"method": "revPBE+D3", "program": "our DFT code", "caution": "Some of these results are doubtful; see the notes after them.", "values": {"formation energy": -0.964}, "vCPU_hours": 0.15, "longest_run": "Our DFT code, revPBE+D3 relaxation (20 atoms, 16 k-points, 9 steps): 22 s on 4 vCPUs (AMD EPYC)"}, {"method": "rVV10", "program": "VASP 6.6.1", "values": {"formation energy": -0.942}}, {"method": "vdW-DF-cx", "program": "VASP 6.6.1", "values": {"formation energy": -0.89}}, {"method": "vdW-DF2", "program": "VASP 6.6.1", "values": {"formation energy": -0.952}}, {"method": "vdW-DF3-opt2", "program": "VASP 6.6.1", "values": {"formation energy": -0.931}}], "meta-GGAs": [{"method": "LAK", "program": "VASP 6.6.1", "values": {"formation energy": -1.065}}, {"method": "MS2", "program": "VASP 6.6.1", "values": {"formation energy": -0.808}}, {"method": "revTPSS", "program": "VASP 6.6.1", "notes": ["In our tests this functional took one or more elements, which it isn't run on, to energies that seem too low by over 0.1 eV per atom. A compound could do the same."], "values": {"formation energy": -0.775}}, {"method": "r²SCAN", "program": "our DFT code", "values": {"formation energy": -0.978, "cohesive energy": 2.27}, "vCPU_hours": 0.34, "longest_run": "Our DFT code, r²SCAN relaxation (20 atoms, 16 k-points, 10 steps): 20 s on 16 vCPUs (Intel Xeon)"}, {"method": "r²SCAN", "program": "VASP 6.6.1", "values": {"formation energy": -0.972, "cohesive energy": 2.25}}, {"method": "r²SCAN", "program": "ABINIT 10.8.3", "values": {"formation energy": -0.971}}, {"method": "r²SCAN+D3", "program": "our DFT code", "caution": "Some of these results are doubtful; see the notes after them.", "values": {"formation energy": -1.024}, "vCPU_hours": 0.27, "longest_run": "Our DFT code, r²SCAN+D3 relaxation (20 atoms, 16 k-points, 10 steps): 20 s on 16 vCPUs (Intel Xeon)"}, {"method": "r²SCAN+D4", "program": "our DFT code", "values": {"formation energy": -1.032}, "vCPU_hours": 0.23, "longest_run": "Our DFT code, r²SCAN+D4 single point (20 atoms, 16 k-points, spin-polarised): 17 s on 4 vCPUs (AMD EPYC)"}, {"method": "r²SCAN+rVV10", "program": "our DFT code", "values": {"formation energy": -1.022, "cohesive energy": 2.43}, "vCPU_hours": 0.34, "longest_run": "Our DFT code, r²SCAN+rVV10 single point (20 atoms, 16 k-points, spin-polarised): 31 s on 4 vCPUs (AMD EPYC)"}, {"method": "r²SCAN-L", "program": "VASP 6.6.1", "notes": ["In our tests this functional took one or more elements, which it isn't run on, to energies that seem too low by over 0.1 eV per atom. A compound could do the same."], "values": {"formation energy": -0.96}}, {"method": "SCAN", "program": "VASP 6.6.1", "values": {"formation energy": -0.933}}, {"method": "r²SCAN+rVV10, corrected for spin–orbit coupling", "program": "our DFT code", "structure_from": "r²SCAN+rVV10", "spin_orbit_shift_from": {"formation energy": "r²SCAN+rVV10+SOC in our DFT code"}, "values": {"formation energy": -0.979}, "vCPU_hours": 0.093, "longest_run": "Our DFT code, r²SCAN+rVV10+SOC single point with band energies (20 atoms, 12 k-points, bands at 13 k-points): 21 s on 16 vCPUs (AMD EPYC)"}, {"method": "r²SCAN, corrected for spin–orbit coupling", "program": "our DFT code", "structure_from": "r²SCAN", "spin_orbit_shift_from": {"formation energy": "r²SCAN+SOC in our DFT code"}, "values": {"formation energy": -0.938}, "vCPU_hours": 0.16, "longest_run": "Our DFT code, r²SCAN+SOC single point with band energies (20 atoms, 12 k-points, bands at 11 k-points): 37 s on 16 vCPUs (AMD EPYC)"}], "hybrid functionals": [{"method": "B3LYP", "program": "our DFT code", "caution": "Some of these results are doubtful; see the notes after them.", "values": {"formation energy": -0.889}, "vCPU_hours": 1.1, "longest_run": "Our DFT code, B3LYP relaxation (20 atoms, 6 k-points, 11 steps): 1.9 min on 16 vCPUs (AMD EPYC)"}, {"method": "HSE06", "program": "our DFT code", "values": {"formation energy": -0.892}, "vCPU_hours": 1.4, "longest_run": "Our DFT code, HSE06 relaxation (20 atoms, 6 k-points, 8 steps): 72 s on 16 vCPUs (Intel Xeon)"}, {"method": "HSE06", "program": "VASP 6.6.1", "values": {"formation energy": -0.887}}, {"method": "HSE06+D3", "program": "our DFT code", "caution": "Some of these results are doubtful; see the notes after them.", "values": {"formation energy": -0.962}, "vCPU_hours": 1.2, "longest_run": "Our DFT code, HSE06+D3 relaxation (20 atoms, 18 k-points, 9 steps): 2.5 min on 16 vCPUs (Intel Xeon)"}, {"method": "HSEsol", "program": "our DFT code", "values": {"formation energy": -0.876}, "vCPU_hours": 1.9, "longest_run": "Our DFT code, HSEsol relaxation (20 atoms, 6 k-points, 8 steps): 4.3 min on 16 vCPUs (AMD EPYC)"}, {"method": "PBE0", "program": "our DFT code", "values": {"formation energy": -0.902}, "vCPU_hours": 0.96, "longest_run": "Our DFT code, PBE0 relaxation (20 atoms, 6 k-points, 9 steps): 99 s on 16 vCPUs (AMD EPYC)"}, {"method": "r²SCAN0", "program": "our DFT code", "values": {"formation energy": -1.012}, "vCPU_hours": 0.73, "longest_run": "Our DFT code, r²SCAN0 relaxation (20 atoms, 6 k-points, 6 steps): 50 s on 16 vCPUs (AMD EPYC)"}, {"method": "r²SCANh", "program": "our DFT code", "values": {"formation energy": -0.99}, "vCPU_hours": 0.87, "longest_run": "Our DFT code, r²SCANh single point with band energies (20 atoms, 12 k-points, bands at 4 k-points): 45 s on 32 vCPUs (Intel Xeon)"}, {"method": "HSE06, corrected for spin–orbit coupling", "program": "our DFT code", "structure_from": "HSE06", "spin_orbit_shift_from": {"formation energy": "r²SCAN+SOC in our DFT code"}, "values": {"formation energy": -0.853}, "vCPU_hours": 1.4, "longest_run": "Our DFT code, HSE06+SOC single point with band energies (20 atoms, 6 k-points, bands at 3 k-points): 2.3 min on 32 vCPUs (AMD EPYC)"}]}, "without_a_value": [{"methods": ["AM05 in VASP"], "why": "It ran, and gave no value of this that we count. Its report says: Elemental Cl couldn't be calculated in AM05, so there is no formation energy."}, {"methods": ["OFR2 in VASP"], "why": "Our set-up doesn't run it."}], "notes_on_the_results": {"notes_on_several_methods": [{"methods": ["BLYP", "PBE", "revPBE", "RPBE", "B3LYP"], "note": "Its relaxation moved far from the starting structure, so its bonding may differ from the real crystal's."}, {"methods": ["RPBE", "vdW-DF2", "LAK", "r²SCAN-L"], "note": "Its formation energy is from hcp Tl (space group P6_3/mmc), fcc Hg (space group Fm-3m, not its usual form) and Cl₂ molecules."}, {"methods": ["PBE+D3", "revPBE+D3", "r²SCAN+D3", "HSE06+D3"], "note": "D3's coefficients change steeply with this crystal's size, which may have given it a false cell, energy, modulus or magnetic order."}]}}